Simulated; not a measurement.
{"material": "amorphous Tb₀.₈La₀.₂O₁.₅ on GaN", "family": "amorphous insulators on GaN and silicon carbide", "design": {"channel": "GaN", "host": "Tb", "guest": "La", "share": 0.2, "nitrogen": 0}, "what": "one periodic stack of amorphous Tb₀.₈La₀.₂O₁.₅ and GaN(0001), with two interfaces", "formula": "Ga120La8Tb32H18N120O69", "method": "Quenched from the melt with the learned potential PET-MAD, and partly relaxed in r²SCAN (our DFT code) with the channel's inner planes held. The barriers use this stack's line-up, HSE06 edges for the channel, and dielectric-dependent PBE0 edges for the vibrating glass. The channel is two mirrored halves, whose backs are capped with hydrogen and face each other across a gap.", "check_against_measurements": {"summary": "Barriers for holes were compared with 18 photoemission values from three groups, mostly of simple oxides on GaN. A change of insulator within one group's values was 0.63 eV off, against 1.03 eV for predicting no change, but among the metal oxides alone it was hardly better than predicting no change. Barriers for electrons failed the same check (1.6 eV off, no better than no change), and oxynitrides, the interface's own dipole and the other properties are unchecked.", "properties": {"barrier for holes": {"bar": "missed, with an error in a change of 0.63 eV, where 0.5 was allowed and predicting no change gives 1.03", "least_change_taken_as_resolved": "0.65 eV"}}, "failed": {"barrier for electrons": "an error in a change of 1.63 eV, against a bar of 0.50 and 1.60 for predicting no change"}}, "known_limit": "Against 12 measured cases on GaN and SiC, ten of this method's conduction edges were within about 0.8 eV, as often high as low. MgO's was about 3 eV too low, and that of an oxide of Al and Ti 1.5 eV too high. So a change in the barrier for electrons between insulators was no better than predicting none. Where our DFT code holds a lanthanide's 4f shell in the core, it uses pslibrary's PAW files with an added f projector. That projector was set by agreement with VASP, so a repeat in VASP isn't wholly independent.", "caveats": ["The learned potential treated Tb as Y. DFT has Tb with its 4f shell in the core, so the edges leave out any 4f levels.", "By our own rule, a cell is partly crystallised if its cations' strongest Bragg peak is over half a perfect crystal's. Glassy ones have 0.15 to 0.4 of it, and some lie between.", "The hybrid's gaps of these glasses can miss those of real films by about 2 eV either way. Silica's is 9.9 eV against a measured 8.9 (Afanas'ev and Stesmans, 2000), and MgO's barriers on GaN are 2.3 eV for holes and 0.1 for electrons, against a measured 1.2 and 2.8 (Supardan and colleagues, 2019)."], "quench_ps": 13.8, "partly_crystallised": false, "strongest_bragg_peak_of_the_cations": 0.324, "barriers_ev": {"electrons": 2.216, "holes": -0.039}, "r2scan_gap_at_one_k_point_ev": 1.7, "largest_force_left_ev_angstrom": 0.038, "structure_from_learned_potential": {"lattice_angstrom": [[9.567, 5.524, 0.0], [-9.567, 5.524, 0.0], [0.0, 0.0, 47.987]], "sites_fractional": [["Ga", 0.0084, 0.4979, 0.5862], ["Ga", 0.1652, 0.8264, 0.5854], ["Ga", 0.0015, 0.0005, 0.5865], ["Ga", 0.183, 0.3309, 0.5837], ["Ga", 0.3413, 0.6669, 0.5855], ["Ga", 0.333, 0.1644, 0.5759], ["Ga", 0.5087, 0.5107, 0.5832], ["Ga", 0.6778, 0.8431, 0.5878], ["Ga", 0.5038, 0.9989, 0.586], ["Ga", 0.6618, 0.3288, 0.5857], ["Ga", 0.8344, 0.6657, 0.5779], ["Ga", 0.8415, 0.1701, 0.5862], ["N", 0.172, 0.665, 0.5716], ["N", 0.334, 0.9959, 0.5717], ["N", 0.1643, 0.1588, 0.5692], ["N", 0.3406, 0.5035, 0.5702], ["N", 0.5075, 0.8349, 0.5722], ["N", 0.5001, 0.3356, 0.5705], ["N", 0.6741, 0.6763, 0.5701], ["N", 0.8398, 0.0044, 0.5718], ["N", 0.6709, 0.1675, 0.5721], ["N", 0.8343, 0.4961, 0.573], ["N", 0.0023, 0.8338, 0.5716], ["N", 0.0113, 0.3329, 0.5723], ["Ga", 0.1676, 0.6658, 0.531], ["Ga", 0.3338, 0.997, 0.5299], ["Ga", 0.1641, 0.1658, 0.529], ["Ga", 0.3337, 0.501, 0.5301], ["Ga", 0.5014, 0.8331, 0.5314], ["Ga", 0.5019, 0.3356, 0.5294], ["Ga", 0.6664, 0.6691, 0.5296], ["Ga", 0.8335, 0.0004, 0.5313], ["Ga", 0.6675, 0.1661, 0.5313], ["Ga", 0.8339, 0.4977, 0.5305], ["Ga", 0.002, 0.8357, 0.5302], ["Ga", 0.0009, 0.3324, 0.5312], ["N", 0.0, 0.5, 0.5172], ["N", 0.1667, 0.8333, 0.5172], ["N", 0.0, 0.0, 0.5172], ["N", 0.1667, 0.3333, 0.5172], ["N", 0.3333, 0.6667, 0.5172], ["N", 0.3333, 0.1667, 0.5172], ["N", 0.5, 0.5, 0.5172], ["N", 0.6667, 0.8333, 0.5172], ["N", 0.5, 0.0, 0.5172], ["N", 0.6667, 0.3333, 0.5172], ["N", 0.8333, 0.6667, 0.5172], ["N", 0.8333, 0.1667, 0.5172], ["Ga", 0.0, 0.5, 0.4764], ["Ga", 0.1667, 0.8333, 0.4764], ["Ga", 0.0, 0.0, 0.4764], ["Ga", 0.1667, 0.3333, 0.4764], ["Ga", 0.3333, 0.6667, 0.4764], ["Ga", 0.3333, 0.1667, 0.4764], ["Ga", 0.5, 0.5, 0.4764], ["Ga", 0.6667, 0.8333, 0.4764], ["Ga", 0.5, 0.0, 0.4764], ["Ga", 0.6667, 0.3333, 0.4764], ["Ga", 0.8333, 0.6667, 0.4764], ["Ga", 0.8333, 0.1667, 0.4764], ["N", 0.1667, 0.6667, 0.4631], ["N", 0.3333, 1.0, 0.4631], ["N", 0.1667, 0.1667, 0.4631], ["N", 0.3333, 0.5, 0.4631], ["N", 0.5, 0.8333, 0.4631], ["N", 0.5, 0.3333, 0.4631], ["N", 0.6667, 0.6667, 0.4631], ["N", 0.8333, 1.0, 0.4631], ["N", 0.6667, 0.1667, 0.4631], ["N", 0.8333, 0.5, 0.4631], ["N", 0.0, 0.8333, 0.4631], ["N", 1.0, 0.3333, 0.4631], ["Ga", 0.1667, 0.6667, 0.4223], ["Ga", 0.3333, 1.0, 0.4223], ["Ga", 0.1667, 0.1667, 0.4223], ["Ga", 0.3333, 0.5, 0.4223], ["Ga", 0.5, 0.8333, 0.4223], ["Ga", 0.5, 0.3333, 0.4223], ["Ga", 0.6667, 0.6667, 0.4223], ["Ga", 0.8333, 1.0, 0.4223], ["Ga", 0.6667, 0.1667, 0.4223], ["Ga", 0.8333, 0.5, 0.4223], ["Ga", 0.0, 0.8333, 0.4223], ["Ga", 1.0, 0.3333, 0.4223], ["N", 0.0, 0.5, 0.409], ["N", 0.1667, 0.8333, 0.409], ["N", 0.0, 0.0, 0.409], ["N", 0.1667, 0.3333, 0.409], ["N", 0.3333, 0.6667, 0.409], ["N", 0.3333, 0.1667, 0.409], ["N", 0.5, 0.5, 0.409], ["N", 0.6667, 0.8333, 0.409], ["N", 0.5, 0.0, 0.409], ["N", 0.6667, 0.3333, 0.409], ["N", 0.8333, 0.6667, 0.409], ["N", 0.8333, 0.1667, 0.409], ["Ga", 0.0, 0.5, 0.3682], ["Ga", 0.1667, 0.8333, 0.3682], ["Ga", 0.0, 0.0, 0.3682], ["Ga", 0.1667, 0.3333, 0.3682], ["Ga", 0.3333, 0.6667, 0.3682], ["Ga", 0.3333, 0.1667, 0.3682], ["Ga", 0.5, 0.5, 0.3682], ["Ga", 0.6667, 0.8333, 0.3682], ["Ga", 0.5, 0.0, 0.3682], ["Ga", 0.6667, 0.3333, 0.3682], ["Ga", 0.8333, 0.6667, 0.3682], ["Ga", 0.8333, 0.1667, 0.3682], ["N", 0.1667, 0.6667, 0.3549], ["N", 0.3333, 1.0, 0.3549], ["N", 0.1667, 0.1667, 0.3549], ["N", 0.3333, 0.5, 0.3549], ["N", 0.5, 0.8333, 0.3549], ["N", 0.5, 0.3333, 0.3549], ["N", 0.6667, 0.6667, 0.3549], ["N", 0.8333, 1.0, 0.3549], ["N", 0.6667, 0.1667, 0.3549], ["N", 0.8333, 0.5, 0.3549], ["N", 0.0, 0.8333, 0.3549], ["N", 1.0, 0.3333, 0.3549], ["H", 0.3333, 1.0, 0.3336], ["H", 0.1667, 0.1667, 0.3336], ["H", 0.3333, 0.5, 0.3336], ["H", 0.5, 0.8333, 0.3336], ["H", 0.6667, 0.6667, 0.3336], ["H", 0.6667, 0.1667, 0.3336], ["H", 0.8333, 0.5, 0.3336], ["H", 0.0, 0.8333, 0.3336], ["H", 1.0, 0.3333, 0.3336], ["Ga", 0.0224, 0.5172, 0.0003], ["Ga", 0.1644, 0.8443, 0.0009], ["Ga", 0.9955, 0.9989, 0.0052], ["Ga", 0.166, 0.3345, 0.9954], ["Ga", 0.3459, 0.6719, 0.0006], ["Ga", 0.3352, 0.1665, 0.0064], ["Ga", 0.5011, 0.5037, 0.0067], ["Ga", 0.6832, 0.8421, 0.0016], ["Ga", 0.5062, 0.9988, 0.9992], ["Ga", 0.6689, 0.3319, 0.9985], ["Ga", 0.8332, 0.6615, 0.9961], ["Ga", 0.8396, 0.1837, 0.9956], ["N", 0.1834, 0.6853, 0.0145], ["N", 0.3406, 0.004, 0.014], ["N", 0.1674, 0.167, 0.0123], ["N", 0.331, 0.4963, 0.0134], ["N", 0.5126, 0.8375, 0.0142], ["N", 0.5022, 0.3357, 0.0132], ["N", 0.6716, 0.6653, 0.0135], ["N", 0.8418, 0.0192, 0.0141], ["N", 0.6688, 0.1674, 0.0128], ["N", 0.8398, 0.4996, 0.012], ["N", 0.9914, 0.8305, 0.0139], ["N", 0.0083, 0.3413, 0.0123], ["Ga", 0.1685, 0.6684, 0.0545], ["Ga", 0.3347, 0.9983, 0.0549], ["Ga", 0.166, 0.1682, 0.0548], ["Ga", 0.3306, 0.4993, 0.0546], ["Ga", 0.5012, 0.8341, 0.0543], ["Ga", 0.5025, 0.334, 0.0555], ["Ga", 0.6697, 0.6683, 0.0547], ["Ga", 0.8332, 0.0036, 0.0547], ["Ga", 0.6678, 0.1665, 0.0533], ["Ga", 0.8348, 0.5001, 0.053], ["Ga", 0.9984, 0.8312, 0.0547], ["Ga", 0.0, 0.3337, 0.0529], ["N", 0.0, 0.5, 0.0675], ["N", 0.1667, 0.8333, 0.0675], ["N", 0.0, 0.0, 0.0675], ["N", 0.1667, 0.3333, 0.0675], ["N", 0.3333, 0.6667, 0.0675], ["N", 0.3333, 0.1667, 0.0675], ["N", 0.5, 0.5, 0.0675], ["N", 0.6667, 0.8333, 0.0675], ["N", 0.5, 0.0, 0.0675], ["N", 0.6667, 0.3333, 0.0675], ["N", 0.8333, 0.6667, 0.0675], ["N", 0.8333, 0.1667, 0.0675], ["Ga", 0.0, 0.5, 0.1082], ["Ga", 0.1667, 0.8333, 0.1082], ["Ga", 0.0, 0.0, 0.1082], ["Ga", 0.1667, 0.3333, 0.1082], ["Ga", 0.3333, 0.6667, 0.1082], ["Ga", 0.3333, 0.1667, 0.1082], ["Ga", 0.5, 0.5, 0.1082], ["Ga", 0.6667, 0.8333, 0.1082], ["Ga", 0.5, 0.0, 0.1082], ["Ga", 0.6667, 0.3333, 0.1082], ["Ga", 0.8333, 0.6667, 0.1082], ["Ga", 0.8333, 0.1667, 0.1082], ["N", 0.1667, 0.6667, 0.1216], ["N", 0.3333, 1.0, 0.1216], ["N", 0.1667, 0.1667, 0.1216], ["N", 0.3333, 0.5, 0.1216], ["N", 0.5, 0.8333, 0.1216], ["N", 0.5, 0.3333, 0.1216], ["N", 0.6667, 0.6667, 0.1216], ["N", 0.8333, 1.0, 0.1216], ["N", 0.6667, 0.1667, 0.1216], ["N", 0.8333, 0.5, 0.1216], ["N", 0.0, 0.8333, 0.1216], ["N", 1.0, 0.3333, 0.1216], ["Ga", 0.1667, 0.6667, 0.1624], ["Ga", 0.3333, 1.0, 0.1624], ["Ga", 0.1667, 0.1667, 0.1624], ["Ga", 0.3333, 0.5, 0.1624], ["Ga", 0.5, 0.8333, 0.1624], ["Ga", 0.5, 0.3333, 0.1624], ["Ga", 0.6667, 0.6667, 0.1624], ["Ga", 0.8333, 1.0, 0.1624], ["Ga", 0.6667, 0.1667, 0.1624], ["Ga", 0.8333, 0.5, 0.1624], ["Ga", 0.0, 0.8333, 0.1624], ["Ga", 1.0, 0.3333, 0.1624], ["N", 0.0, 0.5, 0.1757], ["N", 0.1667, 0.8333, 0.1757], ["N", 0.0, 0.0, 0.1757], ["N", 0.1667, 0.3333, 0.1757], ["N", 0.3333, 0.6667, 0.1757], ["N", 0.3333, 0.1667, 0.1757], ["N", 0.5, 0.5, 0.1757], ["N", 0.6667, 0.8333, 0.1757], ["N", 0.5, 0.0, 0.1757], ["N", 0.6667, 0.3333, 0.1757], ["N", 0.8333, 0.6667, 0.1757], ["N", 0.8333, 0.1667, 0.1757], ["Ga", 0.0, 0.5, 0.2165], ["Ga", 0.1667, 0.8333, 0.2165], ["Ga", 0.0, 0.0, 0.2165], ["Ga", 0.1667, 0.3333, 0.2165], ["Ga", 0.3333, 0.6667, 0.2165], ["Ga", 0.3333, 0.1667, 0.2165], ["Ga", 0.5, 0.5, 0.2165], ["Ga", 0.6667, 0.8333, 0.2165], ["Ga", 0.5, 0.0, 0.2165], ["Ga", 0.6667, 0.3333, 0.2165], ["Ga", 0.8333, 0.6667, 0.2165], ["Ga", 0.8333, 0.1667, 0.2165], ["N", 0.1667, 0.6667, 0.2298], ["N", 0.3333, 1.0, 0.2298], ["N", 0.1667, 0.1667, 0.2298], ["N", 0.3333, 0.5, 0.2298], ["N", 0.5, 0.8333, 0.2298], ["N", 0.5, 0.3333, 0.2298], ["N", 0.6667, 0.6667, 0.2298], ["N", 0.8333, 1.0, 0.2298], ["N", 0.6667, 0.1667, 0.2298], ["N", 0.8333, 0.5, 0.2298], ["N", 0.0, 0.8333, 0.2298], ["N", 1.0, 0.3333, 0.2298], ["H", 0.3333, 1.0, 0.2511], ["H", 0.1667, 0.1667, 0.2511], ["H", 0.3333, 0.5, 0.2511], ["H", 0.5, 0.8333, 0.2511], ["H", 0.6667, 0.6667, 0.2511], ["H", 0.6667, 0.1667, 0.2511], ["H", 0.8333, 0.5, 0.2511], ["H", 0.0, 0.8333, 0.2511], ["H", 1.0, 0.3333, 0.2511], ["Tb", 0.459, 0.2306, 0.7643], ["O", 0.8687, 0.1276, 0.8715], ["O", 0.2863, 0.0091, 0.7615], ["Tb", 0.9311, 0.5376, 0.6594], ["O", 0.0417, 0.9351, 0.8055], ["O", 0.4878, 0.9889, 0.6239], ["O", 0.0549, 0.2447, 0.6751], ["O", 0.8416, 0.2254, 0.9582], ["O", 0.3443, 0.2169, 0.7187], ["O", 0.1353, 0.5955, 0.6779], ["Tb", 0.2465, 0.3779, 0.7731], ["Tb", 0.8957, 0.9951, 0.7838], ["O", 0.0865, 0.7757, 0.7259], ["O", 0.0202, 0.0142, 0.6243], ["Tb", 0.7048, 0.9092, 0.8749], ["O", 0.6906, 0.0245, 0.9152], ["La", 0.4879, 0.4952, 0.7146], ["Tb", 0.0815, 0.9089, 0.6542], ["O", 0.1431, 0.8021, 0.623], ["O", 0.3566, 0.6565, 0.6238], ["O", 0.7206, 0.5234, 0.7213], ["O", 0.7092, 0.8587, 0.6256], ["Tb", 0.2503, 0.7773, 0.9458], ["O", 0.7561, 0.4271, 0.9053], ["Tb", 0.8875, 0.053, 0.6562], ["Tb", 0.4416, 0.341, 0.6384], ["O", 0.1518, 0.5175, 0.7735], ["O", 0.5006, 0.1053, 0.8008], ["O", 0.0382, 0.0484, 0.9181], ["Tb", 0.5941, 0.1435, 0.9309], ["O", 0.3307, 0.25, 0.7975], ["O", 0.9402, 0.5971, 0.7876], ["Tb", 0.7309, 0.5565, 0.7695], ["O", 0.7788, 0.9011, 0.8306], ["O", 0.0662, 0.1672, 0.7573], ["Tb", 0.0767, 0.8108, 0.7717], ["O", 0.1844, 0.7316, 0.8549], ["O", 0.0088, 0.4514, 0.8409], ["Tb", 0.9431, 0.1865, 0.9169], ["O", 0.262, 0.8151, 0.797], ["La", 0.2767, 0.0446, 0.8201], ["O", 0.9417, 0.4065, 0.7323], ["Tb", 0.3526, 0.8665, 0.8815], ["O", 0.3343, 0.2204, 0.8555], ["Tb", 0.1907, 0.6167, 0.8179], ["Tb", 0.4453, 0.9276, 0.7701], ["Tb", 0.587, 0.8289, 0.9395], ["O", 0.2887, 0.9727, 0.6709], ["O", 0.3971, 0.0502, 0.908], ["Tb", 0.8712, 0.4487, 0.9433], ["O", 0.6591, 0.9585, 0.7782], ["O", 0.538, 0.0916, 0.729], ["La", 0.2843, 0.1967, 0.9034], ["O", 0.3873, 0.7463, 0.9116], ["O", 0.7539, 0.8584, 0.967], ["Tb", 0.8703, 0.7592, 0.7107], ["O", 0.7217, 0.0603, 0.6807], ["O", 0.6554, 0.5331, 0.8113], ["O", 0.6072, 0.2988, 0.6223], ["O", 0.9139, 0.2046, 0.8032], ["O", 0.8729, 0.6859, 0.8757], ["Tb", 0.5581, 0.6928, 0.6515], ["La", 0.0603, 0.2767, 0.8467], ["Tb", 0.3041, 0.9798, 0.7163], ["O", 0.0003, 0.9811, 0.691], ["Tb", 0.9214, 0.392, 0.7779], ["O", 0.3674, 0.8015, 0.7311], ["O", 0.459, 0.7886, 0.6752], ["O", 0.9063, 0.7122, 0.667], ["O", 0.0801, 0.5682, 0.964], ["O", 0.4898, 0.9689, 0.9612], ["La", 0.1798, 0.438, 0.6505], ["O", 0.8399, 0.1734, 0.6246], ["La", 0.2577, 0.4908, 0.9242], ["O", 0.4332, 0.426, 0.916], ["La", 0.9539, 0.8236, 0.9266], ["O", 0.1551, 0.3054, 0.8914], ["O", 0.1679, 0.3186, 0.9583], ["Tb", 0.3224, 0.8155, 0.6481], ["O", 0.8405, 0.6334, 0.959], ["Tb", 0.9898, 0.5687, 0.879], ["O", 0.0123, 0.4837, 0.6237], ["O", 0.2815, 0.469, 0.8194], ["La", 0.6829, 0.0757, 0.8202], ["Tb", 0.7298, 0.3171, 0.7191], ["O", 0.2571, 0.3183, 0.6179], ["O", 0.5381, 0.9331, 0.8561], ["Tb", 0.4492, 0.427, 0.8315], ["Tb", 0.1312, 0.1957, 0.7139], ["O", 0.4849, 0.4534, 0.7609], ["O", 0.381, 0.6734, 0.9636], ["O", 0.412, 0.467, 0.668], ["O", 0.1557, 0.8891, 0.9646], ["Tb", 0.5835, 0.8979, 0.7093], ["O", 0.8613, 0.796, 0.7583], ["O", 0.0082, 0.4217, 0.9115], ["O", 0.5609, 0.5367, 0.6199], ["O", 0.1101, 0.7384, 0.9117], ["Tb", 0.6475, 0.552, 0.8992], ["Tb", 0.7942, 0.7117, 0.836], ["O", 0.706, 0.7703, 0.9103], ["O", 0.6431, 0.3122, 0.9613], ["O", 0.6995, 0.3417, 0.7654], ["O", 0.7509, 0.3492, 0.6741], ["Tb", 0.1617, 0.5861, 0.7253], ["Tb", 0.665, 0.1622, 0.6472], ["O", 0.252, 0.4372, 0.7258], ["O", 0.5911, 0.6022, 0.8597], ["O", 0.6587, 0.7441, 0.6988]]}, "structure_after_r2scan": {"lattice_angstrom": [[9.567, 5.524, 0.0], [-9.567, 5.524, 0.0], [0.0, 0.0, 47.987]], "sites_fractional": [["Ga", 0.002, 0.4965, 0.5868], ["Ga", 0.1583, 0.826, 0.585], ["Ga", 0.9963, 0.0006, 0.5861], ["Ga", 0.1782, 0.3289, 0.5846], ["Ga", 0.335, 0.6641, 0.5858], ["Ga", 0.3323, 0.1658, 0.5775], ["Ga", 0.5039, 0.5078, 0.5841], ["Ga", 0.6715, 0.8409, 0.5877], ["Ga", 0.4951, 0.9941, 0.5857], ["Ga", 0.6525, 0.3244, 0.5852], ["Ga", 0.831, 0.6653, 0.5786], ["Ga", 0.8323, 0.1679, 0.5867], ["N", 0.1662, 0.6635, 0.5717], ["N", 0.3281, 0.9952, 0.5714], ["N", 0.1623, 0.1587, 0.5696], ["N", 0.3358, 0.501, 0.5706], ["N", 0.5013, 0.8314, 0.572], ["N", 0.4962, 0.3371, 0.5695], ["N", 0.6693, 0.6739, 0.5707], ["N", 0.8337, 0.0035, 0.5718], ["N", 0.6631, 0.1638, 0.5717], ["N", 0.8283, 0.494, 0.5731], ["N", 0.9968, 0.8339, 0.5709], ["N", 0.0057, 0.3307, 0.5729], ["Ga", 0.1671, 0.6656, 0.5313], ["Ga", 0.3332, 0.9977, 0.5302], ["Ga", 0.1642, 0.1658, 0.5295], ["Ga", 0.3334, 0.5006, 0.5306], ["Ga", 0.5005, 0.8327, 0.5316], ["Ga", 0.501, 0.3355, 0.5294], ["Ga", 0.6658, 0.6687, 0.5301], ["Ga", 0.8327, 0.0004, 0.5315], ["Ga", 0.6665, 0.1655, 0.5313], ["Ga", 0.8331, 0.4976, 0.5308], ["Ga", 0.0011, 0.8355, 0.5302], ["Ga", 0.0005, 0.3322, 0.5318], ["N", 0.0, 0.5, 0.5172], ["N", 0.1667, 0.8333, 0.5172], ["N", 0.0, 0.0, 0.5172], ["N", 0.1667, 0.3333, 0.5172], ["N", 0.3333, 0.6667, 0.5172], ["N", 0.3333, 0.1667, 0.5172], ["N", 0.5, 0.5, 0.5172], ["N", 0.6667, 0.8333, 0.5172], ["N", 0.5, 0.0, 0.5172], ["N", 0.6667, 0.3333, 0.5172], ["N", 0.8333, 0.6667, 0.5172], ["N", 0.8333, 0.1667, 0.5172], ["Ga", 0.0, 0.5, 0.4764], ["Ga", 0.1667, 0.8333, 0.4764], ["Ga", 0.0, 0.0, 0.4764], ["Ga", 0.1667, 0.3333, 0.4764], ["Ga", 0.3333, 0.6667, 0.4764], ["Ga", 0.3333, 0.1667, 0.4764], ["Ga", 0.5, 0.5, 0.4764], ["Ga", 0.6667, 0.8333, 0.4764], ["Ga", 0.5, 0.0, 0.4764], ["Ga", 0.6667, 0.3333, 0.4764], ["Ga", 0.8333, 0.6667, 0.4764], ["Ga", 0.8333, 0.1667, 0.4764], ["N", 0.1667, 0.6667, 0.4631], ["N", 0.3333, 1.0, 0.4631], ["N", 0.1667, 0.1667, 0.4631], ["N", 0.3333, 0.5, 0.4631], ["N", 0.5, 0.8333, 0.4631], ["N", 0.5, 0.3333, 0.4631], ["N", 0.6667, 0.6667, 0.4631], ["N", 0.8333, 1.0, 0.4631], ["N", 0.6667, 0.1667, 0.4631], ["N", 0.8333, 0.5, 0.4631], ["N", 0.0, 0.8333, 0.4631], ["N", 1.0, 0.3333, 0.4631], ["Ga", 0.1667, 0.6667, 0.4223], ["Ga", 0.3333, 1.0, 0.4223], ["Ga", 0.1667, 0.1667, 0.4223], ["Ga", 0.3333, 0.5, 0.4223], ["Ga", 0.5, 0.8333, 0.4223], ["Ga", 0.5, 0.3333, 0.4223], ["Ga", 0.6667, 0.6667, 0.4223], ["Ga", 0.8333, 1.0, 0.4223], ["Ga", 0.6667, 0.1667, 0.4223], ["Ga", 0.8333, 0.5, 0.4223], ["Ga", 0.0, 0.8333, 0.4223], ["Ga", 1.0, 0.3333, 0.4223], ["N", 0.0, 0.5, 0.409], ["N", 0.1667, 0.8333, 0.409], ["N", 0.0, 0.0, 0.409], ["N", 0.1667, 0.3333, 0.409], ["N", 0.3333, 0.6667, 0.409], ["N", 0.3333, 0.1667, 0.409], ["N", 0.5, 0.5, 0.409], ["N", 0.6667, 0.8333, 0.409], ["N", 0.5, 0.0, 0.409], ["N", 0.6667, 0.3333, 0.409], ["N", 0.8333, 0.6667, 0.409], ["N", 0.8333, 0.1667, 0.409], ["Ga", 0.0, 0.5, 0.3682], ["Ga", 0.1667, 0.8333, 0.3682], ["Ga", 0.0, 0.0, 0.3682], ["Ga", 0.1667, 0.3333, 0.3682], ["Ga", 0.3333, 0.6667, 0.3682], ["Ga", 0.3333, 0.1667, 0.3682], ["Ga", 0.5, 0.5, 0.3682], ["Ga", 0.6667, 0.8333, 0.3682], ["Ga", 0.5, 0.0, 0.3682], ["Ga", 0.6667, 0.3333, 0.3682], ["Ga", 0.8333, 0.6667, 0.3682], ["Ga", 0.8333, 0.1667, 0.3682], ["N", 0.1667, 0.6667, 0.3549], ["N", 0.3333, 1.0, 0.3549], ["N", 0.1667, 0.1667, 0.3549], ["N", 0.3333, 0.5, 0.3549], ["N", 0.5, 0.8333, 0.3549], ["N", 0.5, 0.3333, 0.3549], ["N", 0.6667, 0.6667, 0.3549], ["N", 0.8333, 1.0, 0.3549], ["N", 0.6667, 0.1667, 0.3549], ["N", 0.8333, 0.5, 0.3549], ["N", 0.0, 0.8333, 0.3549], ["N", 1.0, 0.3333, 0.3549], ["H", 0.3333, 1.0, 0.3336], ["H", 0.1667, 0.1667, 0.3336], ["H", 0.3333, 0.5, 0.3336], ["H", 0.5, 0.8333, 0.3336], ["H", 0.6667, 0.6667, 0.3336], ["H", 0.6667, 0.1667, 0.3336], ["H", 0.8333, 0.5, 0.3336], ["H", 0.0, 0.8333, 0.3336], ["H", 1.0, 0.3333, 0.3336], ["Ga", 0.0144, 0.5107, 0.9996], ["Ga", 0.1602, 0.8432, 0.0014], ["Ga", 0.9965, 0.9972, 0.0043], ["Ga", 0.1642, 0.3326, 0.9959], ["Ga", 0.3387, 0.6691, 0.9999], ["Ga", 0.3324, 0.1646, 0.0055], ["Ga", 0.4983, 0.5022, 0.0063], ["Ga", 0.6782, 0.8392, 0.0003], ["Ga", 0.4999, 0.9956, 0.9989], ["Ga", 0.6628, 0.3272, 0.9986], ["Ga", 0.8293, 0.658, 0.9974], ["Ga", 0.8344, 0.1791, 0.9947], ["N", 0.176, 0.6807, 0.0139], ["N", 0.3366, 0.0021, 0.0143], ["N", 0.1657, 0.1656, 0.0128], ["N", 0.3291, 0.4965, 0.0135], ["N", 0.5073, 0.8341, 0.0136], ["N", 0.4985, 0.334, 0.0136], ["N", 0.6683, 0.6649, 0.0137], ["N", 0.8395, 0.0143, 0.0131], ["N", 0.6645, 0.1632, 0.0127], ["N", 0.8344, 0.4945, 0.0124], ["N", 0.9876, 0.8279, 0.0147], ["N", 0.0037, 0.3372, 0.0121], ["Ga", 0.1677, 0.668, 0.0539], ["Ga", 0.3346, 0.9987, 0.0548], ["Ga", 0.1658, 0.1679, 0.0545], ["Ga", 0.3305, 0.4994, 0.0543], ["Ga", 0.5008, 0.8336, 0.0537], ["Ga", 0.5018, 0.3335, 0.0552], ["Ga", 0.6692, 0.6683, 0.0544], ["Ga", 0.8332, 0.0034, 0.0538], ["Ga", 0.6672, 0.1657, 0.053], ["Ga", 0.834, 0.4991, 0.053], ["Ga", 0.9978, 0.8313, 0.0548], ["Ga", 0.9993, 0.333, 0.0526], ["N", 0.0, 0.5, 0.0675], ["N", 0.1667, 0.8333, 0.0675], ["N", 0.0, 0.0, 0.0675], ["N", 0.1667, 0.3333, 0.0675], ["N", 0.3333, 0.6667, 0.0675], ["N", 0.3333, 0.1667, 0.0675], ["N", 0.5, 0.5, 0.0675], ["N", 0.6667, 0.8333, 0.0675], ["N", 0.5, 0.0, 0.0675], ["N", 0.6667, 0.3333, 0.0675], ["N", 0.8333, 0.6667, 0.0675], ["N", 0.8333, 0.1667, 0.0675], ["Ga", 0.0, 0.5, 0.1082], ["Ga", 0.1667, 0.8333, 0.1082], ["Ga", 0.0, 0.0, 0.1082], ["Ga", 0.1667, 0.3333, 0.1082], ["Ga", 0.3333, 0.6667, 0.1082], ["Ga", 0.3333, 0.1667, 0.1082], ["Ga", 0.5, 0.5, 0.1082], ["Ga", 0.6667, 0.8333, 0.1082], ["Ga", 0.5, 0.0, 0.1082], ["Ga", 0.6667, 0.3333, 0.1082], ["Ga", 0.8333, 0.6667, 0.1082], ["Ga", 0.8333, 0.1667, 0.1082], ["N", 0.1667, 0.6667, 0.1216], ["N", 0.3333, 1.0, 0.1216], ["N", 0.1667, 0.1667, 0.1216], ["N", 0.3333, 0.5, 0.1216], ["N", 0.5, 0.8333, 0.1216], ["N", 0.5, 0.3333, 0.1216], ["N", 0.6667, 0.6667, 0.1216], ["N", 0.8333, 1.0, 0.1216], ["N", 0.6667, 0.1667, 0.1216], ["N", 0.8333, 0.5, 0.1216], ["N", 0.0, 0.8333, 0.1216], ["N", 1.0, 0.3333, 0.1216], ["Ga", 0.1667, 0.6667, 0.1624], ["Ga", 0.3333, 1.0, 0.1624], ["Ga", 0.1667, 0.1667, 0.1624], ["Ga", 0.3333, 0.5, 0.1624], ["Ga", 0.5, 0.8333, 0.1624], ["Ga", 0.5, 0.3333, 0.1624], ["Ga", 0.6667, 0.6667, 0.1624], ["Ga", 0.8333, 1.0, 0.1624], ["Ga", 0.6667, 0.1667, 0.1624], ["Ga", 0.8333, 0.5, 0.1624], ["Ga", 0.0, 0.8333, 0.1624], ["Ga", 1.0, 0.3333, 0.1624], ["N", 0.0, 0.5, 0.1757], ["N", 0.1667, 0.8333, 0.1757], ["N", 0.0, 0.0, 0.1757], ["N", 0.1667, 0.3333, 0.1757], ["N", 0.3333, 0.6667, 0.1757], ["N", 0.3333, 0.1667, 0.1757], ["N", 0.5, 0.5, 0.1757], ["N", 0.6667, 0.8333, 0.1757], ["N", 0.5, 0.0, 0.1757], ["N", 0.6667, 0.3333, 0.1757], ["N", 0.8333, 0.6667, 0.1757], ["N", 0.8333, 0.1667, 0.1757], ["Ga", 0.0, 0.5, 0.2165], ["Ga", 0.1667, 0.8333, 0.2165], ["Ga", 0.0, 0.0, 0.2165], ["Ga", 0.1667, 0.3333, 0.2165], ["Ga", 0.3333, 0.6667, 0.2165], ["Ga", 0.3333, 0.1667, 0.2165], ["Ga", 0.5, 0.5, 0.2165], ["Ga", 0.6667, 0.8333, 0.2165], ["Ga", 0.5, 0.0, 0.2165], ["Ga", 0.6667, 0.3333, 0.2165], ["Ga", 0.8333, 0.6667, 0.2165], ["Ga", 0.8333, 0.1667, 0.2165], ["N", 0.1667, 0.6667, 0.2298], ["N", 0.3333, 1.0, 0.2298], ["N", 0.1667, 0.1667, 0.2298], ["N", 0.3333, 0.5, 0.2298], ["N", 0.5, 0.8333, 0.2298], ["N", 0.5, 0.3333, 0.2298], ["N", 0.6667, 0.6667, 0.2298], ["N", 0.8333, 1.0, 0.2298], ["N", 0.6667, 0.1667, 0.2298], ["N", 0.8333, 0.5, 0.2298], ["N", 0.0, 0.8333, 0.2298], ["N", 1.0, 0.3333, 0.2298], ["H", 0.3333, 1.0, 0.2511], ["H", 0.1667, 0.1667, 0.2511], ["H", 0.3333, 0.5, 0.2511], ["H", 0.5, 0.8333, 0.2511], ["H", 0.6667, 0.6667, 0.2511], ["H", 0.6667, 0.1667, 0.2511], ["H", 0.8333, 0.5, 0.2511], ["H", 0.0, 0.8333, 0.2511], ["H", 1.0, 0.3333, 0.2511], ["Tb", 0.4143, 0.2206, 0.7648], ["O", 0.8218, 0.1023, 0.8681], ["O", 0.2439, 0.9978, 0.761], ["Tb", 0.8984, 0.5209, 0.6599], ["O", 0.9902, 0.9099, 0.8064], ["O", 0.4609, 0.9693, 0.6229], ["O", 0.0266, 0.2369, 0.6744], ["O", 0.826, 0.2167, 0.9577], ["O", 0.3105, 0.21, 0.719], ["O", 0.1074, 0.589, 0.6776], ["Tb", 0.1996, 0.3637, 0.7733], ["Tb", 0.8487, 0.9809, 0.783], ["O", 0.0485, 0.7625, 0.7251], ["O", 0.001, 0.0118, 0.6238], ["Tb", 0.6561, 0.8715, 0.8707], ["O", 0.6492, 0.0113, 0.9129], ["La", 0.4474, 0.4944, 0.7159], ["Tb", 0.0527, 0.8981, 0.6538], ["O", 0.1157, 0.7945, 0.6217], ["O", 0.3383, 0.6487, 0.624], ["O", 0.6744, 0.5121, 0.7206], ["O", 0.6916, 0.8539, 0.6255], ["Tb", 0.2179, 0.7678, 0.9448], ["O", 0.7281, 0.4295, 0.9045], ["Tb", 0.8603, 0.0434, 0.6564], ["Tb", 0.4281, 0.3362, 0.6412], ["O", 0.1069, 0.5081, 0.7732], ["O", 0.4571, 0.094, 0.8007], ["O", 0.0017, 0.0359, 0.9181], ["Tb", 0.5598, 0.1325, 0.9302], ["O", 0.2829, 0.2375, 0.7983], ["O", 0.8918, 0.588, 0.7884], ["Tb", 0.6845, 0.5458, 0.7693], ["O", 0.7386, 0.8885, 0.8268], ["O", 0.0261, 0.1536, 0.7568], ["Tb", 0.0342, 0.7993, 0.7713], ["O", 0.1458, 0.7216, 0.8555], ["O", 0.9637, 0.4405, 0.839], ["Tb", 0.8978, 0.1648, 0.9133], ["O", 0.2159, 0.8041, 0.7966], ["La", 0.2328, 0.0324, 0.8203], ["O", 0.8966, 0.4025, 0.7315], ["Tb", 0.3207, 0.8581, 0.8805], ["O", 0.3025, 0.2101, 0.8555], ["Tb", 0.1518, 0.6071, 0.818], ["Tb", 0.4029, 0.9153, 0.7703], ["Tb", 0.5552, 0.8195, 0.9383], ["O", 0.2635, 0.9678, 0.6697], ["O", 0.3587, 0.0356, 0.9089], ["Tb", 0.8478, 0.4438, 0.9422], ["O", 0.62, 0.9502, 0.7767], ["O", 0.4992, 0.0777, 0.7283], ["La", 0.2442, 0.1837, 0.9029], ["O", 0.3507, 0.7335, 0.9104], ["O", 0.7301, 0.8514, 0.9646], ["Tb", 0.8344, 0.747, 0.7101], ["O", 0.6958, 0.0544, 0.6814], ["O", 0.615, 0.5144, 0.8119], ["O", 0.5706, 0.2747, 0.6196], ["O", 0.8732, 0.195, 0.8018], ["O", 0.8372, 0.6807, 0.8727], ["Tb", 0.5379, 0.6914, 0.6525], ["La", 0.0166, 0.2647, 0.8451], ["Tb", 0.268, 0.9678, 0.7158], ["O", 0.9693, 0.9697, 0.6904], ["Tb", 0.8761, 0.3834, 0.7781], ["O", 0.3288, 0.7917, 0.7307], ["O", 0.435, 0.7884, 0.6753], ["O", 0.8748, 0.698, 0.666], ["O", 0.0597, 0.5549, 0.963], ["O", 0.4695, 0.9626, 0.9613], ["La", 0.1611, 0.4333, 0.6521], ["O", 0.81, 0.1648, 0.6246], ["La", 0.218, 0.4752, 0.9237], ["O", 0.3954, 0.4194, 0.9112], ["La", 0.9089, 0.8095, 0.9264], ["O", 0.1111, 0.2865, 0.8899], ["O", 0.1722, 0.317, 0.9592], ["Tb", 0.2901, 0.8015, 0.6481], ["O", 0.8256, 0.6291, 0.9605], ["Tb", 0.9473, 0.5562, 0.8782], ["O", 0.9934, 0.4776, 0.6241], ["O", 0.2388, 0.4578, 0.8193], ["La", 0.6441, 0.0671, 0.82], ["Tb", 0.6825, 0.3065, 0.7185], ["O", 0.2463, 0.3133, 0.6191], ["O", 0.4958, 0.9108, 0.8535], ["Tb", 0.4097, 0.4195, 0.8317], ["Tb", 0.0968, 0.1842, 0.7139], ["O", 0.4379, 0.4441, 0.7623], ["O", 0.3556, 0.6654, 0.9626], ["O", 0.3883, 0.4665, 0.6688], ["O", 0.1446, 0.8937, 0.966], ["Tb", 0.5529, 0.8951, 0.7106], ["O", 0.8189, 0.7834, 0.7574], ["O", 0.9693, 0.4038, 0.9095], ["O", 0.5476, 0.5306, 0.6211], ["O", 0.0593, 0.714, 0.9134], ["Tb", 0.6111, 0.5445, 0.8953], ["Tb", 0.7762, 0.7087, 0.8314], ["O", 0.6712, 0.7549, 0.9097], ["O", 0.625, 0.3043, 0.9618], ["O", 0.6546, 0.3317, 0.7647], ["O", 0.7003, 0.3376, 0.6725], ["Tb", 0.1215, 0.5778, 0.7257], ["Tb", 0.6299, 0.1443, 0.6474], ["O", 0.208, 0.4237, 0.7255], ["O", 0.5628, 0.6199, 0.8572], ["O", 0.6282, 0.7403, 0.6987]]}, "definitions": "The barrier for holes is the channel's valence edge less the insulator's, and that for electrons is the insulator's conduction edge less the channel's. By our own rule, the glass's valence edge passes over one filled level for every 20 anions, which in oxides usually puts it 0.2 to 0.7 eV under the highest, and with nitrogen can put it further. Its conduction edge passes over up to as many empty levels that are spread over fewer than ten atoms.", "run_times": ["r²SCAN and HSE06 on the channel's crystal in our DFT code (4 atoms): 11 s on 16 vCPUs (Intel Xeon).", "melt, quench and vibrations of the glass with PET-MAD, 6 runs (100 atoms): 1,936 to 3,171 s each on 4 vCPUs (AMD EPYC).", "r²SCAN relaxation of the glass in our DFT code, 6 runs (100 atoms): 165 to 871 s each on 16 vCPUs (AMD EPYC, Intel Xeon).", "levels of the glass in our DFT code, once with HSE06 and twice with dielectric-dependent PBE0, 6 runs (100 atoms): 283 to 722 s each on 16 vCPUs (AMD EPYC, Intel Xeon).", "melt and quench of the insulator on the channel with PET-MAD, 10 runs (277 atoms): 1,294 to 1,531 s each on 16 vCPUs (AMD EPYC).", "r²SCAN relaxation of the stack in our DFT code, 10 runs (367 atoms): 445 to 1,188 s each on 16 vCPUs (AMD EPYC, Intel Xeon)."]}